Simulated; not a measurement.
{"formula": "Ag3Mn(PO4)2", "space_group": "P-1", "property": "dielectric response", "method": {"name": "r²SCAN+U (U = 1.7 eV on Mn) finite displacements for the vibrations and the Born charges, by forces and Berry phases, and HSE06 perturbation theory for the electronic permittivity, at 0 K, in its magnetic order", "program": "dft", "known_error": "In our tests of this method on magnetic insulators in which HSE06 gave a value, most of them with a U, the electronic permittivity was typically 5% from the measured one (12 crystals, whose mean errors reached 10%), and the static one typically 7% (15, many measured at room temperature, whose mean errors reached 21%)."}, "notes": ["Perturbation theory here doesn't take r²SCAN with spin, so the electronic permittivity is HSE06's, on the same structure.", "The indices and the reflectance, at normal incidence, hold well below the gap and above the vibrations, and the polarisability is by Clausius and Mossotti's relation. A single permittivity is a mean over directions, and the single index and the reflectance follow from the mean electronic permittivity. The principal indices are listed lowest first, and the birefringence is their spread.", "Tensors have x along a and y in the plane of a and b, and a Born tensor is that of the atom at its site's listed position, with a row for each direction of the field. An element's sites are numbered in the structure's order.", "The listed frequencies are harmonic, at Γ and transverse, with each degenerate set given once. Stability away from Γ wasn't calculated.", "The remaining notes are on the crystal's structure and ground state.", "In our tests on oxides, the gap in r²SCAN with a U missed measured ones by 0.5 eV on average, and was about as often too wide as too narrow.", "r²SCAN+U can choose the wrong magnetic order, or give one to a crystal that really has none."], "caution": "Some of these results are doubtful; see the notes after them.", "values": {"static_permittivity": 11.6, "electronic_permittivity": 3.86, "ionic_permittivity": 7.71, "refractive_index": 1.97, "principal_refractive_indices": [1.892, 1.998, 2.005], "birefringence": 0.113, "reflectance_below_the_gap": 0.106, "electronic_polarisability_Å3_per_formula_unit": 19.9, "static_permittivity_tensor": [[12.0, -3.3, -2.3], [-3.3, 12.0, 1.5], [-2.3, 1.5, 10.7]], "electronic_permittivity_tensor": [[3.99, 0.07, -0.05], [0.07, 3.8, 0.2], [-0.05, 0.2, 3.8]], "born_charges_e": [{"site": "Ag1", "mean": 1.28, "tensor": [[1.4, 0.33, 0.02], [0.32, 1.05, -0.1], [-0.03, -0.18, 1.4]]}, {"site": "Ag2", "mean": 1.33, "tensor": [[1.32, 0.07, 0.34], [0.13, 1.27, 0.19], [0.27, 0.07, 1.39]]}, {"site": "Mn", "mean": 3.7, "tensor": [[4.06, 0.39, -0.39], [0.07, 3.39, 0.26], [0.03, 0.51, 3.63]]}, {"site": "P", "mean": 3.97, "tensor": [[4.24, -0.25, 0.44], [0.19, 3.92, 0.21], [-0.42, 0.81, 3.74]]}, {"site": "O1", "mean": -1.96, "tensor": [[-2.56, -0.75, -1.2], [-0.81, -1.45, -0.59], [-0.94, -0.53, -1.87]]}, {"site": "O2", "mean": -1.92, "tensor": [[-1.83, 0.04, 0.29], [-0.07, -1.5, -0.12], [0.61, -0.15, -2.42]]}, {"site": "O3", "mean": -2.03, "tensor": [[-2.41, 0.87, 0.44], [0.71, -1.88, -0.16], [0.71, -0.4, -1.8]]}, {"site": "O4", "mean": -1.87, "tensor": [[-1.48, -0.34, -0.12], [-0.35, -2.58, 0.39], [-0.23, 0.04, -1.55]]}], "infrared_active_frequencies_cm-1": [46, 61, 80, 92, 119, 171, 192, 217, 234, 285, 318, 390, 431, 467, 518, 544, 619, 913, 943, 990, 1076], "permittivity_that_each_adds": [2.43, 0.47, 0.82, 0.28, 0.18, 0.28, 0.2, 0.73, 0.05, 0.1, 0.56, 0.47, 0.05, 0.04, 0.11, 0.09, 0.11, 0.25, 0.12, 0.12, 0.25], "other_optical_frequencies_cm-1": [69, 78, 107, 145, 173, 193, 235, 249, 342, 447, 453, 518, 533, 604, 918, 960, 1006, 1087], "highest_polar_longitudinal_frequency_cm-1": 1184}, "structure": {"cell": {"a": 4.773, "b": 5.228, "c": 7.63, "alpha": 83.41, "beta": 85.23, "gamma": 64.31}, "sites": [["Ag", "1a", 0, 0, 0], ["Ag", "2i", 0.3697, 0.3561, 0.1433], ["Mn", "1b", 0, 0, 0.5], ["P", "2i", 0.3537, 0.3035, 0.7011], ["O", "2i", 0.1884, 0.2274, 0.5684], ["O", "2i", 0.2189, 0.2726, 0.8909], ["O", "2i", 0.2935, 0.9079, 0.2976], ["O", "2i", 0.3183, 0.6111, 0.6642]], "relaxed_in": "r²SCAN+U (U = 1.7 eV on Mn)", "starting_structure": "a guess, made by putting other elements into another crystal's structure, and relaxing or resizing it with learned potentials"}, "ground_state": {"method": "r²SCAN+U", "program": "dft", "energy_above_hull_meV_per_atom": 0, "magnetic_order": "antiferromagnetic"}, "notes_on_the_results": {"notes": ["Those differ slightly, which adds to the error of any difference between the runs, and can by itself fail a check.", "Of the 7.71 that the ions add to the mean permittivity, 2.43 comes from the vibration at 46 cm⁻¹ (kinetic energy 63% Ag and 21% O), 0.82 from that at 80 cm⁻¹ (79% Ag and 15% O) and 0.73 from that at 217 cm⁻¹ (58% Mn and 32% O). The polar vibrations' mean frequency, weighted by what each adds and taken over inverse squares, is 72 cm⁻¹.", "The lowest optical vibration's kinetic energy is 63% Ag and 21% O, and the highest one's 66% O and 34% P.", "Where the gap without exact exchange is narrow or closed, as it is here, HSE06's electronic permittivity can be far off.", "The structure's symmetry forbids piezoelectricity.", "For comparison, the crystal was relaxed again and calculated wholly in PBEsol, with a U of 3.9 eV on Mn. Its volume there is 0.7% smaller. Its gap on the k-mesh is then 0.77 eV. That gives a mean electronic permittivity of 5.66 and a static one of 13.2, with the lowest vibration at 48 cm⁻¹. That relaxation, and any run in PBEsol with phonons or Berry phases, count in this record's times, but not in its values."]}, "run_times": {"this_property": ["r²SCAN+U finite-difference Γ-point phonons with their ground state (28 atoms, 96 k-points, spin-polarised): 50 min on 16 vCPUs (AMD EPYC).", "r²SCAN+U single point with Berry-phase polarisation, 43 runs (28 atoms, 175 k-points, spin-polarised): 65 s to 4.3 min each on 16 vCPUs, summing to 80 min.", "HSE06 single point (28 atoms, 36 k-points, spin-polarised): 20 min on 16 vCPUs (AMD EPYC).", "HSE06 DFPT permittivity and Born charges with their ground state (28 atoms, 36 k-points, further k-points of its own for the field's response, spin-polarised): 19 min on 32 vCPUs (AMD EPYC).", "r²SCAN+U finite-difference Γ-point phonons with their ground state (28 atoms, 320 k-points, spin-polarised): 4.5 h on 16 vCPUs (AMD EPYC).", "PBEsol+U single point, 4 runs (28 atoms, spin-polarised): from 15 s (45 k-points) to 39 s (112 k-points) on 16 vCPUs, summing to 2.0 min.", "PBEsol+U search for the lowest filling of the orbitals (28 atoms, 12 k-points, spin-polarised, light settings): 12 s on 4 vCPUs (AMD EPYC).", "PBEsol+U relaxation (28 atoms, 60 k-points, spin-polarised, 7 steps): 45 s on 16 vCPUs (AMD EPYC).", "PBEsol+U single point with band energies, 3 runs (28 atoms, 112 k-points, spin-polarised): from 36 s (bands at 30 k-points) to 69 s (bands at 216 k-points) on 16 vCPUs (AMD EPYC), summing to 2.4 min.", "PBEsol+U DFPT Γ-point phonons, permittivity and Born charges with their ground state (28 atoms, 112 k-points, further k-points of its own for the field's response, spin-polarised): 19 min on 16 vCPUs (AMD EPYC).", "Together these used 129 vCPU-hours."]}}